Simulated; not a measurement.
{"material": "Zr3O", "space_group": "R-3c (167)", "method": "Plane-wave PAW DFT in our DFT code, on a perfect, fully ordered crystal, which may really be disordered, or stable only at another pressure or temperature. The main method, r²SCAN, relaxed it at 0 K within its space group, and searched its primitive cell for a lower electronic or magnetic state. Its Fermi surface is in r²SCAN, PBEsol, LAK (the meta-GGA of Lebeda, Aschebrock and Kümmel), HSE06 and r²SCAN with spin–orbit coupling, all from that structure and any moments, with no further search. Spin–orbit coupling is left out unless it's named. The interpolated bands were cut into sheets at a row of energies, for a thermal mean at 295 K, and Chambers's formula was summed over the electrons' semiclassical orbits on them, without magnetic breakdown. Except in any section on phonons, the scattering isn't calculated. Every state is assumed to have either the same mean free path λ or the same relaxation time, whose size then cancels from the weak-field Hall coefficient. In r²SCAN, PBEsol, LAK, HSE06 and r²SCAN with spin–orbit coupling the sheets are the program's coarser ones, since the run with the usual ones failed. The Hall tensors for assumed scattering in r²SCAN, PBEsol, LAK, HSE06 and r²SCAN with spin–orbit coupling, at 295 K, and any bands' parts of them, come instead from further runs, in which our own code summed the weak-field limit of Chambers's formula over the sheets' triangles, with no orbits. Those sheets were cut at the usual accuracy.", "definitions": "The Hall tensor R is that of E = (R B) × J, and is negative for electrons. Its mean is a third of its trace. The Hall density is 1/|eR|, from that mean, and counts the carriers only for a single round pocket. ρλ is the resistivity times an equal path, and its mean is that of the mean conductivity. The Hall mobility is the size of the mean R over the mean resistivity, so in an anisotropic metal it mixes directions. It's left out where the anisotropy is extreme, or puts it above the mobility for every choice of axes. The ballistic conductance is per area of the named plane. x lies along a, y in the plane of a and b, and z at right angles to both.", "tests": "Our tests, as shares of a Hall tensor's largest component (or of 0.5e-10 m³/C, if that is more), for assumed scattering: in the main method, finer meshes and sheets moved about 4,000 metals' tensors at 0 K by a median 0.3%, about one in 100 by over 10%, and the worst by 56%. Our own sum over the triangles stands in for the orbits where the usual sheets failed, where ρλ differs over tenfold between directions, or where the tensors at 0 and 295 K lie very far apart. In PBEsol, VASP with BoltzTraP2 repeated 131 cells of up to 8 atoms within a median 2.5% for equal paths and 5% for equal times, though a tenth were over about 20% off, and the worst 73%. The finer settings moved the mean transverse magnetoresistance at 100 T nm by a median 0.3% of itself and up to 20%, where it's over 0.001%. HSE06's k-mesh is twice as coarse as the others', and neither it nor the phonons' meshes were tested.", "lab_check": "Our Hall coefficients missed their lab check, which was fixed beforehand for equal paths. In 15 nonmagnetic compounds at room temperature, two of them silicides and none an aluminide, the main method's differed from the measured ones by a median 59%, with one sign wrong, and 5 of 14 elements' signs were wrong too. For equal times the compounds' differed by 57%, with no sign wrong. With the phonons' own scattering they differed by 39%, with no sign wrong, in the 14 that gave a value. Most of the measurements are of films or were read off figures, and three doubtful ones were left out. Other studies of three of our worst misses, which we looked for only afterwards, differ from those used by up to tenfold and lie nearer to ours, so these figures may overstate our errors up to twofold.", "series": ["The O–Zr system: Hall coefficients"], "doubts": ["Some of these results are doubtful; see the notes after them."], "with_the_phonons'_scattering": {"method": "The linearised Boltzmann equation was solved at 295 K, at each functional's own 0 K lattice and without spin–orbit coupling, with harmonic phonons and their couplings from density-functional perturbation theory. It leaves out thermal expansion, anharmonicity, defects and all other scattering. The mean free path is ρλ over the resistivity, averaged over three axes.", "by_method": {"r²SCAN": {"Hall_coefficient_1e-10_m3_C": {"field along a": -7.04, "field along c": 1.79, "mean": -4.1}, "resistivity_uohm_cm": {"along a": 80.1, "along c": 35.4, "mean": 56.3}, "mean_free_path_nm": 6.09, "Hall_mobility_cm2_V_s": 7.3, "cell_lengths_A": [5.656, 5.656, 15.578]}}, "the_resistivity's_lab_check": "This method missed its lab check. At room temperature the main method differed from the measured phonon-limited resistivities of 10 compounds by a factor of 1.6 on average (7 too low). Studies of one compound can differ by 70%. It differed from 16 less certain values, most of which include defects' resistance, by a factor of 1.9 on average (15 too low)."}, "Hall_coefficient_at_295_K_for_assumed_scattering_1e-10_m3_C": {"r²SCAN": {"equal_mean_free_paths": {"field along a": -6.71, "field along c": -1.24, "mean": -4.89}, "equal_relaxation_times": {"field along a": -10.6, "field along c": -7.34, "mean": -9.54}}, "PBEsol": {"equal_mean_free_paths": {"field along a": -8.76, "field along c": -4.65, "mean": -7.39}, "equal_relaxation_times": {"field along a": -12.2, "field along c": -8.04, "mean": -10.8}}, "LAK": {"equal_mean_free_paths": {"field along a": -6.56, "field along c": -7.47, "mean": -6.87}, "equal_relaxation_times": {"field along a": -9.62, "field along c": -11.8, "mean": -10.4}}, "HSE06": {"equal_mean_free_paths": {"field along a": -7.0, "field along c": -14.9, "mean": -9.64}, "equal_relaxation_times": {"field along a": -9.36, "field along c": -15.8, "mean": -11.5}}, "r²SCAN with spin–orbit coupling": {"equal_mean_free_paths": {"field along a": -6.62, "field along c": -1.17, "mean": -4.8}, "equal_relaxation_times": {"field along a": -10.8, "field along c": -7.89, "mean": -9.84}}}, "its_mean_for_equal_paths": {"sign": "All 5 methods with a value have it negative, though they share that assumption.", "range_across_methods_1e-10_m3_C": 4.84, "as_percent_of_their_mean_size": 72.0}, "from_that_mean": {"r²SCAN": {"sign": "as of electrons", "Hall_density_1e22_per_cm3": 1.28, "Hall_density_per_atom": 0.23, "Hall_mobility_for_each_nm_of_path_cm2_V_s": 1.44}, "PBEsol": {"sign": "as of electrons", "Hall_density_1e22_per_cm3": 0.845, "Hall_density_per_atom": 0.152, "Hall_mobility_for_each_nm_of_path_cm2_V_s": 2.27}, "LAK": {"sign": "as of electrons", "Hall_density_1e22_per_cm3": 0.909, "Hall_density_per_atom": 0.163, "Hall_mobility_for_each_nm_of_path_cm2_V_s": 1.89}, "HSE06": {"sign": "as of electrons", "Hall_density_1e22_per_cm3": 0.648, "Hall_density_per_atom": 0.116, "Hall_mobility_for_each_nm_of_path_cm2_V_s": 2.6}, "r²SCAN with spin–orbit coupling": {"sign": "as of electrons", "Hall_density_1e22_per_cm3": 1.3, "Hall_density_per_atom": 0.234, "Hall_mobility_for_each_nm_of_path_cm2_V_s": 1.4}}, "by_band_in_r²SCAN_for_equal_paths": {"about": "The bands near the Fermi level, upwards in energy, but for those with next to no part. Two that a screw axis sticks together on a face of the zone count as one.", "bands": [{"percent_of_the_conductivity": 0.1, "part_of_the_mean_Hall_coefficient_1e-10_m3_C": 0.135}, {"percent_of_the_conductivity": 40.4, "part_of_the_mean_Hall_coefficient_1e-10_m3_C": 8.61}, {"percent_of_the_conductivity": 57.9, "part_of_the_mean_Hall_coefficient_1e-10_m3_C": -10.5}, {"percent_of_the_conductivity": 1.6, "part_of_the_mean_Hall_coefficient_1e-10_m3_C": -3.14}]}, "magnetoresistance": {"about": "The rise of the resistivity in a field, in % and to no finer than 0.001, for equal paths. It depends only on the field times the path. A mean is over fields and currents along x, y and z. These values have no lab check.", "transverse_mean": {"r²SCAN": {"100 T nm": 2.7, "1000 T nm": 71.0}, "PBEsol": {"100 T nm": 2.9, "1000 T nm": 75.0}, "LAK": {"100 T nm": 2.6, "1000 T nm": 63.0}, "HSE06": {"100 T nm": 2.7, "1000 T nm": 63.0}, "r²SCAN with spin–orbit coupling": {"100 T nm": 2.5, "1000 T nm": 71.0}}, "longitudinal_mean": {"r²SCAN": {"100 T nm": 1.0, "1000 T nm": 14.0}, "PBEsol": {"100 T nm": 1.1, "1000 T nm": 15.0}, "LAK": {"100 T nm": 0.96, "1000 T nm": 12.0}, "HSE06": {"100 T nm": 1.0, "1000 T nm": 11.0}, "r²SCAN with spin–orbit coupling": {"100 T nm": 0.96, "1000 T nm": 13.0}}, "in_r²SCAN_at_100_T_nm": {"field along x": {"current along x": 1.4, "current along y": 3.3, "current along z": 2.3}, "field along y": {"current along x": 3.4, "current along y": 1.4, "current along z": 2.3}, "field along z": {"current along x": 2.4, "current along y": 2.4, "current along z": 0.35}}}, "Fermi_surface": {"r²SCAN": {"rho_lambda_1e-16_ohm_m2": {"along a": 49.7, "along c": 20.8, "mean": 34.0}, "mean_speed_1e5_m_s": 3.16, "ballistic_conductance_1e15_S_m2": {"(0001)": 0.298, "(10-10)": 0.172, "(11-20)": 0.171, "(10-11)": 0.188}}, "PBEsol": {"rho_lambda_1e-16_ohm_m2": {"along a": 47.1, "along c": 20.1, "mean": 32.5}, "mean_speed_1e5_m_s": 2.85, "ballistic_conductance_1e15_S_m2": {"(0001)": 0.315, "(10-10)": 0.184, "(11-20)": 0.184, "(10-11)": 0.196}}, "LAK": {"rho_lambda_1e-16_ohm_m2": {"along a": 55.2, "along c": 21.6, "mean": 36.4}, "mean_speed_1e5_m_s": 3.42, "ballistic_conductance_1e15_S_m2": {"(0001)": 0.282, "(10-10)": 0.156, "(11-20)": 0.154, "(10-11)": 0.174}}, "HSE06": {"rho_lambda_1e-16_ohm_m2": {"along a": 59.0, "along c": 21.3, "mean": 37.1}, "mean_speed_1e5_m_s": 4.19, "ballistic_conductance_1e15_S_m2": {"(0001)": 0.282, "(10-10)": 0.149, "(11-20)": 0.146, "(10-11)": 0.168}}, "r²SCAN with spin–orbit coupling": {"rho_lambda_1e-16_ohm_m2": {"along a": 50.3, "along c": 20.9, "mean": 34.3}, "mean_speed_1e5_m_s": 3.14, "ballistic_conductance_1e15_S_m2": {"(0001)": 0.296, "(10-10)": 0.169, "(11-20)": 0.168, "(10-11)": 0.186}}}, "at_0_K": {"Hall_coefficient_1e-10_m3_C": {"r²SCAN": {"equal_mean_free_paths": {"field along a": -5.07, "field along c": 11.6, "mean": 0.478}, "equal_relaxation_times": {"field along a": -10.2, "field along c": 0.046, "mean": -6.79}}}, "largest_change_of_a_component_with_finer_meshes_and_sheets_in_r²SCAN": {"equal_mean_free_paths": {"1e-10_m3_C": 0.03, "percent_of_the_largest_component": 0.3}, "equal_relaxation_times": {"1e-10_m3_C": 0.066, "percent_of_the_largest_component": 0.6}}}, "copper_calculated_likewise": {"Hall_coefficient_at_295_K_1e-10_m3_C": {"with_the_phonons'_scattering": {"r²SCAN": -0.399, "PBEsol": -0.389, "RPBE": -0.477}, "equal_mean_free_paths": {"r²SCAN": -0.357, "PBEsol": -0.358, "LAK": -0.35, "HSE06": -0.375}, "equal_relaxation_times": {"r²SCAN": -0.452, "PBEsol": -0.453, "LAK": -0.444, "HSE06": -0.472}}, "transverse_magnetoresistance_at_100_T_nm_percent": {"r²SCAN": 0.027, "PBEsol": 0.027, "LAK": 0.027, "HSE06": 0.028}}, "structure_in_r²SCAN": {"conventional_cell": {"lengths_A": [5.6564, 5.6564, 15.5779], "angles_deg": [90.0, 90.0, 120.0]}, "primitive_vectors_A": [[2.8282, 1.6329, 5.1926], [-2.8282, 1.6329, 5.1926], [0.0, -3.2657, 5.1926]], "fractional_sites": [["Zr", 0.592, 0.908, 0.25], ["Zr", 0.25, 0.592, 0.908], ["Zr", 0.908, 0.25, 0.592], ["Zr", 0.408, 0.092, 0.75], ["Zr", 0.75, 0.408, 0.092], ["Zr", 0.092, 0.75, 0.408], ["O", 0.0, 0.0, 0.0], ["O", 0.5, 0.5, 0.5]]}, "notes_on_the_results": {"doubts": ["In HSE06 the program warned of a possible lower state, with a gap or unpaired spins, though true metals can get that warning too. None was searched for.", "For a field along at least one axis, the Hall coefficient's sign depends on the scattering.", "In r²SCAN its bands' parts of the mean Hall coefficient for equal paths nearly cancel, so unequal scattering could change even its sign.", "In r²SCAN its ρλ differs 2.4-fold between directions, so a polycrystal's Hall coefficient can lie far from this mean."]}, "run_times": ["r²SCAN relaxation of the crystal, with a search for lower electronic states, in our DFT code (8 atoms): 217 s on 32 vCPUs (AMD EPYC 9755).", "r²SCAN Fermi sheets at 295 K, with their orbits in a magnetic field, in our DFT code, in which at least one calculation stopped for want of memory: 66 s on 16 vCPUs (AMD EPYC).", "r²SCAN Fermi sheets at 295 K, with their orbits in a magnetic field, in our DFT code (8 atoms): 144 s on 16 vCPUs (Intel Xeon).", "r²SCAN Fermi sheets at 0 K, with their orbits in a magnetic field, in our DFT code, 2 runs (8 atoms): 43 to 61 s each on 16 vCPUs (AMD EPYC, Intel Xeon).", "PBEsol Fermi sheets at 295 K, with their orbits in a magnetic field, in our DFT code, in which at least one calculation stopped for want of memory: 118 s on 16 vCPUs (Intel Xeon).", "PBEsol Fermi sheets at 295 K, with their orbits in a magnetic field, in our DFT code (8 atoms): 38 s on 16 vCPUs (AMD EPYC).", "LAK Fermi sheets at 295 K, with their orbits in a magnetic field, in our DFT code, in which at least one calculation stopped for want of memory: 156 s on 16 vCPUs (Intel Xeon).", "LAK Fermi sheets at 295 K, with their orbits in a magnetic field, in our DFT code (8 atoms): 81 s on 16 vCPUs (Intel Xeon).", "HSE06 Fermi sheets at 295 K, with their orbits in a magnetic field, in our DFT code, in which at least one calculation stopped for want of memory: 157 s on 16 vCPUs (AMD EPYC).", "HSE06 Fermi sheets at 295 K, with their orbits in a magnetic field, in our DFT code (8 atoms): 46 s on 16 vCPUs (AMD EPYC 9R45).", "r²SCAN with spin–orbit coupling Fermi sheets at 295 K, with their orbits in a magnetic field, in our DFT code, in which at least one calculation stopped for want of memory: 109 s on 16 vCPUs (AMD EPYC).", "r²SCAN with spin–orbit coupling Fermi sheets at 295 K, with their orbits in a magnetic field, in our DFT code (8 atoms): 61 s on 16 vCPUs (AMD EPYC).", "r²SCAN phonons and their Hall coefficient, in our DFT code (8 atoms): 6,077 s on 32 vCPUs (AMD EPYC 9755).", "r²SCAN Fermi sheets at 295 K, for the sum over their triangles, in our DFT code (8 atoms): 320 s on 16 vCPUs (Intel Xeon).", "PBEsol Fermi sheets at 295 K, for the sum over their triangles, in our DFT code (8 atoms): 481 s on 16 vCPUs (Intel Xeon).", "LAK Fermi sheets at 295 K, for the sum over their triangles, in our DFT code (8 atoms): 170 s on 16 vCPUs (AMD EPYC).", "HSE06 Fermi sheets at 295 K, for the sum over their triangles, in our DFT code (8 atoms): 389 s on 16 vCPUs (AMD EPYC).", "r²SCAN with spin–orbit coupling Fermi sheets at 295 K, for the sum over their triangles, in our DFT code (8 atoms): 1,271 s on 16 vCPUs (Intel Xeon)."]}